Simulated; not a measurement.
{"formula": "Na3Sr3GaAs4", "space_group": "P6_3mc", "property": "electronic permittivity and Born charges", "method": {"name": "HSE06 perturbation theory, with the ions held, on the structure from r²SCAN+rVV10", "program": "dft", "known_error": "In our tests of HSE06 on 19 crystals without moments, the electronic permittivity was typically 2% from the measured one, and at worst 35% too low."}, "notes": ["The indices and the reflectance, at normal incidence, hold well below the gap and above the vibrations, and the polarisability is by Clausius and Mossotti's relation. A single permittivity is a mean over directions, and the single index and the reflectance follow from the mean electronic permittivity. The principal indices are listed lowest first, and the birefringence is their spread.", "Tensors have x along a and y in the plane of a and b, and a Born tensor is that of the atom at its site's listed position, with a row for each direction of the field. An element's sites are numbered in the structure's order.", "The structure's stability wasn't tested in HSE06."], "caution": "Some of these results are doubtful; see the notes after them.", "values": {"electronic_permittivity": 7.17, "refractive_index": 2.68, "principal_refractive_indices": [2.632, 2.632, 2.765], "birefringence": 0.133, "reflectance_below_the_gap": 0.208, "electronic_polarisability_Å3_per_formula_unit": 47.8, "electronic_permittivity_tensor": [[6.93, 0, 0], [0, 6.93, 0], [0, 0, 7.65]], "born_charges_e": [{"site": "Na", "mean": 1.13, "tensor": [[1.07, 0.26, -0.1], [0.26, 1.36, 0.06], [-0.24, 0.14, 0.95]]}, {"site": "Sr", "mean": 2.13, "tensor": [[2.41, -0.82, -0.55], [-0.82, 1.47, 0.32], [-0.15, 0.09, 2.51]]}, {"site": "Ga", "mean": 1.67, "tensor": [[1.54, 0, 0], [0, 1.54, 0], [0, 0, 1.91]]}, {"site": "As1", "mean": -3.13, "tensor": [[-2.63, 0, 0], [0, -2.63, 0], [0, 0, -4.13]]}, {"site": "As2", "mean": -2.77, "tensor": [[-2.77, -0.04, -0.33], [-0.04, -2.82, 0.19], [-0.21, 0.12, -2.72]]}]}, "structure": {"cell": {"a": 9.558, "c": 7.522}, "sites": [["Na", "6c", 0.1354, 0.8646, 0], ["Sr", "6c", 0.4782, 0.5218, 0.3306], ["Ga", "2b", "1/3", "2/3", 0.7042], ["As", "2b", "1/3", "2/3", 0.0473], ["As", "6c", 0.1887, 0.8113, 0.6098]], "relaxed_in": "r²SCAN+rVV10", "starting_structure": "a measured one from the Crystallography Open Database"}, "ground_state": {"method": "r²SCAN+rVV10", "program": "dft", "energy_above_hull_meV_per_atom": 0, "magnetic_order": "none"}, "notes_on_the_results": {"notes": ["Those differ slightly, which adds to the error of any difference between the runs, and can by itself fail a check.", "The field's k-mesh was a little too coarse. So HSE06's response is corrected by two thirds of the change that r²SCAN shows from that mesh to a converged one, since HSE06's electronic permittivity changed by about that share in our tests. Uncorrected, the mean electronic permittivity is 7.05.", "Where the gap without exact exchange is narrow or closed, as it is here, HSE06's electronic permittivity can be far off.", "The remaining notes are on the crystal's structure and ground state.", "At its size, the gap in r²SCAN+rVV10 is typically 20 to 40% too narrow, by our tests, and can be under half the real one."]}, "run_times": {"this_property": ["HSE06 single point (22 atoms, 3×3×3 k-mesh): 39 s on 16 vCPUs (AMD EPYC).", "HSE06 DFPT permittivity and Born charges with their ground state (22 atoms, 3×3×3 k-mesh): 25 min on 32 vCPUs (Intel Xeon).", "r²SCAN DFPT permittivity and Born charges with their ground state (22 atoms, 3×3×3 k-mesh): 2.1 min on 16 vCPUs (AMD EPYC).", "r²SCAN DFPT permittivity and Born charges with their ground state (22 atoms, 80 k-points, further k-points of its own for the field's response): 1.8 min on 16 vCPUs (AMD EPYC).", "Together these used 15 vCPU-hours."]}}